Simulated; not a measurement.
{"formula": "NaTiS2", "space_group": "R-3m", "property": "magnetic ground state among collinear orders", "method": {"name": "r²SCAN", "program": "dft", "known_error": "On metals with no moment on V to Ni or in an f shell in our tests, it told rightly whether a magnet has a net moment or is an antiferromagnet in 4 of 7, gave moments to 7 of 18 that have no magnetic order, and made weak magnets' moments several times too large. Its competing phases and elements may have used one too. Put on one zero, their energies agreed within 0.13 meV per atom in nine of ten, but about one magnetic run in fifty ended in another state."}, "notes": ["The moments are spins alone, and a site's is that within a sphere whose radius is about 0.4 of its atom's shortest bond.", "Without a U, r²SCAN can turn an insulating sulfide or selenide with moments into a metal, as r²SCAN did GaV₄S₈ in our tests, though most such metals had no gap in HSE06 either.", "r²SCAN can give a metal moments that are too large, or that the real one lacks, and can choose the wrong order."], "caution": "Some of these results are doubtful; see the notes after them.", "values": {"magnetic_order": "antiferromagnetic", "kind_of_order_is_decided_in_this_method": false, "net_moment_μB_per_formula_unit": 0.0, "site_moments_μB": {"Ti": [0.77, -0.77]}, "list_of_orders": [{"order": "the ground state's order (spins opposed in none of the Ti–Ti pairs at 3.59 Å and all at 6.91 Å)", "energy_meV_per_magnetic_atom": -1.4}, {"order": "spins opposed in none of the Ti–Ti pairs at 3.59 Å and half at 6.91 Å", "energy_meV_per_magnetic_atom": -0.4}, {"order": "parallel spins", "energy_meV_per_magnetic_atom": 0}, {"order": "spins opposed in 1/3 of the Ti–Ti pairs at 3.59 Å and 5/6 at 6.91 Å", "energy_meV_per_magnetic_atom": 33}]}, "structure": {"cell": {"a": 3.587, "c": 19.765}, "sites": [["Na", "3a", 0, 0, 0], ["Ti", "3b", 0, 0, 0.5], ["S", "6c", 0, 0, 0.2374]], "relaxed_in": "r²SCAN", "starting_structure": "a calculated one from the Materials Project"}, "ground_state": {"method": "r²SCAN", "program": "dft", "energy_above_hull_meV_per_atom": 0}, "notes_on_the_results": {"notes": ["By their coarse meshes of k-points, the list's energies can be several meV off.", "The magnetic order is undecided, since the lowest states are too close to rank with confidence. One of them has a net moment of 1.0 μB per formula unit, and the values are for another. Spins are parallel out to 6.21 Å, and opposed in all of the Ti–Ti pairs at 6.91 Å and in none at 7.17 Å. The spins form alternating (001) layers, 6.6 Å apart.", "This is the lowest state found from ten collinear starts. The list's distances and energies, per Ti, are from rougher runs with fewer k-points, on the structure relaxed from parallel spins. With the full k-points, and relaxed only where that promised a gain, this state lies 2.0 meV per Ti below parallel spins. Relaxing this order promised next to no gain, so its structure is the one to which the parallel start relaxed. The list leaves out further states, from +33 up.", "The Ti ions lie on a symmetry axis and, by a rough count from the net moment, may have their d level partly filled, and no run started from a Jahn–Teller distortion that alternates from ion to ion. So r²SCAN could have missed a gap that needs such a distortion, or an order of the orbitals or charges."]}}